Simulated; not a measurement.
{"formula": "Y16Mg3Ni4Al", "space_group": "R3m", "property": "electric field gradients and quadrupole couplings", "method": {"name": "r²SCAN", "program": "our DFT code", "known_error": "In our tests on 74 crystals, none a known magnet or with a U, 83 quadrupole couplings lay typically 10% from the measured ones, but small ones can be far off, and in four salts with nearly degenerate d orbitals Fe's Mössbauer splittings were mostly 1.6 to 3 times too large."}, "notes": ["The gradients are for atoms at rest. Vzz is the tensor's principal value of largest size. A coupling is the size of eQVzz/h, for the isotope's tabulated quadrupole moment Q (Stone, IAEA, INDC(NDS)-0833, 2021). A site's number counts its element's sites in the structure's order.", "The gradients are those of the magnetic state, whose order, uneven filling of the orbitals or slight distortion can give a site a gradient or an asymmetry that the structure's symmetry forbids. Where it makes a site's atoms differ, the largest is given. An NQR line leaves out the hyperfine field of that order, which would split it."], "caution": "Some of these results are doubtful; see the notes after them.", "values": {"sites": {"Y1": {"Vzz_1e21_V_per_m2": 0.49, "asymmetry": 0.0}, "Y2": {"Vzz_1e21_V_per_m2": 2.32, "asymmetry": 0.09}, "Y3": {"Vzz_1e21_V_per_m2": -4.69, "asymmetry": 0.32}, "Y4": {"Vzz_1e21_V_per_m2": 0.9, "asymmetry": 0.44}, "Y5": {"Vzz_1e21_V_per_m2": -4.23, "asymmetry": 0.15}, "Y6": {"Vzz_1e21_V_per_m2": 1.68, "asymmetry": 0.3}, "Mg": {"Vzz_1e21_V_per_m2": 0.19, "asymmetry": 0.56, "isotope": "25Mg", "quadrupole_coupling_size_MHz": 0.916, "highest_NQR_line_MHz": 0.26}, "Ni1": {"Vzz_1e21_V_per_m2": 7.5, "asymmetry": 0.0, "isotope": "61Ni", "quadrupole_coupling_size_MHz": 29.4, "highest_NQR_line_MHz": 14.7}, "Ni2": {"Vzz_1e21_V_per_m2": 7.29, "asymmetry": 0.14, "isotope": "61Ni", "quadrupole_coupling_size_MHz": 28.6, "highest_NQR_line_MHz": 14.3}, "Al": {"Vzz_1e21_V_per_m2": 0.08, "asymmetry": 0.0, "Vzz_axis": "along c", "isotope": "27Al", "quadrupole_coupling_size_MHz": 0.284, "highest_NQR_line_MHz": 0.085}}}, "structure": {"cell": {"a": 9.671, "c": 23.462}, "sites": [["Y", "3a", 0, 0, 0], ["Y", "9b", 0.1229, 0.8771, 0.6587], ["Y", "9b", 0.1268, 0.8732, 0.4084], ["Y", "9b", 0.2033, 0.7967, 0.7942], ["Y", "9b", 0.2087, 0.7913, 0.9499], ["Y", "9b", 0.2091, 0.7909, 0.2], ["Mg", "9b", 0.2297, 0.7703, 0.5362], ["Ni", "3a", 0, 0, 0.203], ["Ni", "9b", 0.1444, 0.8556, 0.0598], ["Al", "3a", 0, 0, 0.7636]], "relaxed_in": "r²SCAN", "starting_structure": "a calculated one from the Materials Project"}, "ground_state": {"method": "r²SCAN", "program": "our DFT code", "energy_above_hull_meV_per_atom": 0, "magnetic_order": "ferromagnetic", "kind_of_order_is_decided_in_this_method": false}, "notes_on_the_results": {"notes": ["By Löwdin's projections, Al's p orbital along the axis of Vzz holds 1.05 electrons, and the two across it 0.99 each on average. These counts move charge from anions to cations, so they compare only between sites with like neighbours, and to about 0.03 electron. In our tests an imbalance of under 0.2 electron followed the gradient poorly.", "The gradient at Ni1 and Ni2 is less sure than the known error says. In our repeats of gradients over 0.3 × 10²¹ V/m² that passed our other checks, our DFT code's and VASP's sizes differed by over a quarter at 17 of 48 sites of Ni and 12 of 44 of Ir, against 4% of all others.", "At Y1, Y2, Y3, Y4, Y5, Y6, Mg, Ni1 and Ni2, a coarser mesh of k-points may change the gradient by up to a quarter, or by 0.04 × 10²¹ V/m² where it is small.", "The remaining notes are on the crystal's structure and ground state.", "The magnetic order is undecided, since a rougher run with opposed spins, which are slight within the atomic spheres, ended near or below parallel spins and wasn't followed up. DFT often gives a metal weak moments that the real one lacks, so this one's may not be real."]}, "run_times": {"this_property": ["Our DFT code, r²SCAN single point with electric field gradients, 2 runs (24 atoms, spin-polarised): 3.3 min (5×5×5 k-mesh) and 5.6 min (7×7×7 k-mesh) on 16 vCPUs (AMD EPYC).", "Our DFT code, r²SCAN single point (24 atoms, 5×5×5 k-mesh, spin-polarised): 3.4 min on 16 vCPUs (AMD EPYC).", "Together these used 3.3 vCPU-hours."]}}